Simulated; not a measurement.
{"step": "CH2NH* → CHNH* + H*", "face": "hexagonal MoSi₂(10-11)", "about": "Part of a network of reactions for the thermal atomic layer deposition of MoSi2 on itself. The slab was cut from the crystal at rev-vdW-DF2's lattice (a = 4.612, c = 6.600 Å), and is 6.8 Å thick, with its lowest 45% of atoms held and Si outermost. In rev-vdW-DF2 it had the lowest surface energy, by only 0.7%, of 24 endings of 6 low-index faces that aren't polar, each in its smallest cell, at chemical potentials midway between those of the film's equilibria with its two neighbouring solids. In rev-vdW-DF2's tests of this slab with Cl, CO and an adatom, a finer k-mesh than the energies' moved an energy of adsorption by up to 0.02 eV (1.5%), a wider cell (where the site was the same) by 0.02 eV (1.3%), and more held layers by 0.03 eV (2.0%), where the percentages are of those energies' mean size. The solid MoSi2 of a cycle's reactions is the usual form, against which this one's static energy is +0.028 eV an atom in rev-vdW-DF2. The film is taken to be this form of the crystal, though it may grow in another, or be amorphous.", "method": "Plane-wave PAW DFT in our DFT code. rev-vdW-DF2 made the structures and vibrations, from starts that learned potentials proposed, and r²SCAN+rVV10, optB88-vdW and RPBE are single points on those structures. optB88-vdW is close kin to rev-vdW-DF2, so their agreement shows little, and RPBE has no dispersion, so it binds large fragments too weakly. A star marks what is adsorbed. Each fragment is alone in its cell on a clean face, where a film that grows is crowded and rough. Energies are electronic, with no zero-point energy unless they say so. The slab is Mo18Si42, with its lowest 27 atoms held, in a cell of 1.07 nm² by 22.5 Å, with a dipole correction. Its k-mesh is 2×2 shifted for structures and 3×3 for energies, which are extrapolated from a Gaussian smearing of 0.2 eV. Each energy had a search for lower electronic states. rev-vdW-DF2's also tested for a magnet, and the other methods have spin only where it found one. Wavenumbers are with the slab held still, so by the reduced mass the stretch of a bond to one of its atoms is too low, by up to about half where that atom is much the lighter. Reactants and products are each at their lowest found, and apart, from runs that aren't among those timed here. Free molecules and solids were relaxed in rev-vdW-DF2 too, in cells and meshes of their own, and each method has one cutoff for them and the slab. Atoms count as bonded within 1.22 times the sum of their covalent radii plus 0.1 Å, and hollows of different stacking aren't told apart.", "search": "The learned potential PET-MAD began 18 scans and 40 guesses with the bonds half made, and refined the lowest, which it also tried at 24 other places. Another learned potential climbed from 32 copies of the lowest tops. DFT tried 2 of the lowest paths, and a lower one may exist. Moves between sites and conformers are taken to be faster than the step. One calculator jumped between all these structures, which is the likely cause of any warning on its trajectory's energy.", "known_errors": ["Against 15 barriers of small molecules on Ru, Rh, Ir and NiAl, derived from measurements (three are those of functionals that match molecular beams, one of them RPBE), the mean absolute error was 0.41 eV (46% of the mean size) in rev-vdW-DF2, 0.50 (55%) in r²SCAN+rVV10, 0.35 (39%) in optB88-vdW and 0.16 (18%) in RPBE. On average rev-vdW-DF2 put the 7 from the gas 0.56 eV (77%) too low, the 5 splittings on the surface 0.29 eV (31%) too low and the 3 recombinations 0.28 eV (22%) too high. In rev-vdW-DF2, 29 differences between them of over 0.2 eV (0.87 on average) were 58% off, and 86% had the right sign. So rev-vdW-DF2 missed our pass mark (0.2 eV and 25%, with differences under 50% off and 85% right in sign). RPBE met it. Trends between faces are barely tested. No measured case had a halogen, a precursor or a large ligand, or was on Mo or a silicide.", "A random 162 steps were searched again on PET-MAD alone, about three times as hard and from another seed. In rev-vdW-DF2 its top was over 0.1 eV lower (about 14% of a typical barrier) in 24, and that much higher in 11. Only 10 of the lower ones were converged saddles that lead to the products, and those were at most 0.5 eV lower.", "As a test of the program alone, VASP made r²SCAN+rVV10 single points on the same structures for 1099 steps of smaller fragments without spin. Its barriers differed from our DFT code's by a mean 0.004 eV (0.6% of their mean size), and by at most 0.03."], "outcome": "The top is a saddle that was converged on DFT's forces, with a negative curvature along its mode. DFT relaxations from its two sides gave the structures before and after it. Those could stop at 0.05 eV/Å, so either may be a shelf and no true minimum.", "top_above_the_reactants_eV": {"rev-vdW-DF2": 0.99, "r²SCAN+rVV10": 1.01, "optB88-vdW": 1.08, "RPBE": 1.07, "range": "0.09 eV, 9% of their mean size (0.09 eV without RPBE)"}, "top_above_the_free_molecule_eV": {"rev-vdW-DF2": -1.14, "r²SCAN+rVV10": -1.37, "optB88-vdW": -1.02, "RPBE": -0.26, "range": "1.11 eV, 117% of their mean size (0.35 eV without RPBE)", "signs": "agree"}, "reaction_energy_eV": {"rev-vdW-DF2": -0.07, "r²SCAN+rVV10": -0.06, "optB88-vdW": -0.06, "RPBE": 0.12, "range": "0.19 eV, of values near zero (0.01 eV without RPBE)", "signs": "differ, but only by RPBE's"}, "rates": {"about": "By transition-state theory, at kT/h over the highest in free energy of the top and the two sides, with no tunnelling, diffusion or count of equivalent paths. Where two fragments meet, a constant is per site, and is to be multiplied by both coverages. The adsorbate's atoms vibrate harmonically on a rigid slab, with imaginary modes and those under 50 cm⁻¹ raised to that, which understates the entropy of what is loosely bound.", "°C": [200, 300, 400], "forward": {"rev-vdW-DF2_zero_point_change_to_the_top_eV": -0.15, "rev-vdW-DF2_prefactor_over_the_top_at_300_°C_per_s": "6.6e+12", "log10_rate_constant_per_s": {"rev-vdW-DF2": [3.8, 5.5, 6.6], "r²SCAN+rVV10": [3.6, 5.2, 6.4], "optB88-vdW": [2.8, 4.6, 5.9], "RPBE": [3.0, 4.7, 6.0], "range": [1.0, 0.9, 0.7], "range_without_RPBE": [1.0, 0.9, 0.7]}}, "backward": {"rev-vdW-DF2_zero_point_change_to_the_top_eV": -0.01, "rev-vdW-DF2_prefactor_over_the_top_at_300_°C_per_s": "9.3e+12", "log10_rate_constant_per_s": {"rev-vdW-DF2": [1.8, 3.8, 5.2], "r²SCAN+rVV10": [1.7, 3.7, 5.1], "optB88-vdW": [0.9, 3.0, 4.5], "RPBE": [2.9, 4.7, 5.9], "range": [2.0, 1.7, 1.4], "range_without_RPBE": [0.9, 0.8, 0.7]}}, "from_the_gas": {"about": "Of an ideal gas that is trapped at every collision, and then either leaves or takes this step, on 15 sites a nm².", "collisions_per_site_and_s_at_10_Pa": [15000.0, 14000.0, 13000.0], "log10_chance_per_collision": {"rev-vdW-DF2": [0.0, 0.0, 0.0], "r²SCAN+rVV10": [0.0, 0.0, 0.0], "optB88-vdW": [0.0, 0.0, 0.0], "RPBE": [-2.0, -2.5, -2.8], "range": [2.0, 2.5, 2.8], "range_without_RPBE": [0.0, 0.0, 0.0]}}}, "in_rev-vdW-DF2": {"apart": {"CH2NH*": "C to 1 Si; N to 1 Mo and 1 Si", "CHNH*": "C to 1 Mo and 1 Si; N to 1 Mo and 1 Si", "H*": "H to 1 Mo and 1 Si"}, "along_the_path": {"before": {"eV_against_the_top_on_the_structures_mesh": -0.03, "parting_C1–H3_Å": 1.22, "bonded": "C to 1 Mo and 1 Si; H to 1 Mo; N to 1 Mo and 1 Si"}, "top": {"eV_against_the_top_on_the_structures_mesh": 0.0, "parting_C1–H3_Å": 1.44, "bonded": "C to 1 Mo and 1 Si; H to 1 Mo; N to 1 Mo and 1 Si"}, "after": {"eV_against_the_top_on_the_structures_mesh": -0.76, "parting_C1–H3_Å": 2.44, "bonded": "C to 1 Mo and 1 Si; H to 1 Mo and 1 Si; N to 1 Mo and 1 Si"}}, "at_the_top": {"bonds_to_the_slab_Å": {"C1–Si(s)": [1.9], "C1–Mo(s)": [2.28], "H3–Mo(s)": [1.82], "N4–Si(s)": [1.85], "N4–Mo(s)": [2.26]}, "own_bonds_Å": {"C1–H2": 1.1, "C1–N4": 1.42, "N4–H5": 1.03}, "bader_charge_e": -1.39, "bader_charges_e": {"C1": -0.39, "H2": 0.08, "H3": -0.08, "N4": -1.39, "H5": 0.39}, "work_function_eV": {"clean": 5.07, "with_it": 4.4}, "d_band_centre_of_the_bonded_atoms_when_clean_eV": -0.1, "largest_move_of_a_slab_atom_Å": 0.46, "wavenumbers_cm-1": "691i 311 350 421 459 580 680 730 1059 1096 1144 1316 1656 2974 3358", "structure_Å": "C1 0.00 0.00 0.75; H2 -0.02 -0.60 1.67; H3 -1.09 -0.82 0.30; N4 -0.59 1.29 0.82; H5 -1.34 1.35 1.52; Mo(s) -1.30 0.33 -1.10; Si(s) 1.35 -0.35 -0.55; Si(s) -0.08 2.93 0.15"}}, "notes": ["No barrier was sought between the gas and its adsorbed state."], "run_times": ["a search for a fragment's poses with the learned potential PET-MAD (65 atoms): 170 s on 16 vCPUs (Intel Xeon).", "a search for a step's saddles with the learned potential PET-MAD (65 atoms): 617 s on 16 vCPUs (Intel Xeon).", "rev-vdW-DF2 search for a saddle and its ends in our DFT code, with the learned potential PET-MAD choosing the steps (65 atoms): 340 s on 16 vCPUs (Intel Xeon).", "rev-vdW-DF2 relaxation of a slab in our DFT code (60 atoms): 35 s on 16 vCPUs (Intel Xeon).", "rev-vdW-DF2 single point on a slab in our DFT code, with a search for lower electronic states, 3 runs (60 to 65 atoms): 17 to 738 s each on 16 vCPUs (AMD EPYC, Intel Xeon).", "r²SCAN+rVV10 single point on a slab in our DFT code, with a search for lower electronic states, 2 runs (60 to 65 atoms): 61 to 111 s each on 16 vCPUs (AMD EPYC, Intel Xeon).", "optB88-vdW single point on a slab in our DFT code, with a search for lower electronic states, 2 runs (60 to 65 atoms): 22 to 101 s each on 16 vCPUs (AMD EPYC, Intel Xeon).", "RPBE single point on a slab in our DFT code, with a search for lower electronic states, 2 runs (60 to 65 atoms): 18 to 34 s each on 16 vCPUs (AMD EPYC, Intel Xeon).", "searches for saddles and their ends with a learned potential, and not DFT (65 atoms): 23 s on one shared H100.", "rev-vdW-DF2 force constants of an adsorbate by finite differences in our DFT code (65 atoms): 402 s on 16 vCPUs (AMD EPYC)."]}